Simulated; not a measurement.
{"series": "Ions by the loss of X from PBrX2, in the gas", "what_changes": "the ligand X", "about": "These values are gathered from the members' own records, and the series may have further members that aren't given here. A pair of members is compared in the methods that have both. The methods disagree on it if two put it in opposite orders, each by more than any stated margin, and it's otherwise too close to tell if one is within that margin. Signs are counted likewise. A percentage is null where the mean size is within the margin. Agreement between methods doesn't show that they're right.", "quantities": [{"quantity": "the threshold at 0 K of dissociative attachment, with the electron on what is lost, in eV", "methods_and_checks": ["A threshold is the least energy that an electron has to bring for the parts at rest, with no barrier or resonance calculated, and a negative one means that the step gives out energy. Single points in PySCF, in a triple-zeta basis with diffuse functions (quadruple zeta for CCSD(T)), on ωB97X-D3(BJ) structures, with a shared spin–orbit shift and, unless the value is vertical, zero-point energy. A member may never have been made. Each ion has the lowest form that any start reached. Other isomers weren't searched for, and may lie lower. Thresholds of attachment aren't checked against measurements."], "members": [{"member": "e⁻ + PH2Br → PHBr + H⁻ (X = H)", "ωB97M-V": 2.52, "PBE0-D3(BJ)": 2.54, "r²SCAN-D4": 2.43, "B2GP-PLYP-D3(BJ)": 2.65, "CCSD(T)": 2.54}, {"member": "e⁻ + PF2Br → PFBr + F⁻ (X = F)", "ωB97M-V": 1.96, "PBE0-D3(BJ)": 1.84, "r²SCAN-D4": 1.87, "B2GP-PLYP-D3(BJ)": 1.8, "CCSD(T)": 1.9}, {"member": "e⁻ + PCl2Br → PClBr + Cl⁻ (X = Cl)", "ωB97M-V": -0.29, "PBE0-D3(BJ)": -0.31, "r²SCAN-D4": -0.37, "B2GP-PLYP-D3(BJ)": -0.36, "CCSD(T)": -0.34}], "agreement": {"margin": 0.05, "all methods": {"on_each_member's_sign": {"agree": 3, "disagree": 0}, "on_each_pair's_order": {"agree": 3, "disagree": 0}}, "PBE0-D3(BJ) against ωB97M-V": {"on_each_member's_sign": {"agree": 3, "disagree": 0}, "on_each_pair's_order": {"agree": 3, "disagree": 0}, "mean_difference": -0.04, "mean_absolute_difference_as_percent_of_the_mean_size": 3.4, "mean_absolute_difference_in_changes_between_members_as_percent_of_their_mean_size": 5.0}, "r²SCAN-D4 against ωB97M-V": {"on_each_member's_sign": {"agree": 3, "disagree": 0}, "on_each_pair's_order": {"agree": 3, "disagree": 0}, "mean_difference": -0.0867, "mean_absolute_difference_as_percent_of_the_mean_size": 5.5, "mean_absolute_difference_in_changes_between_members_as_percent_of_their_mean_size": 0.4}, "B2GP-PLYP-D3(BJ) against ωB97M-V": {"on_each_member's_sign": {"agree": 3, "disagree": 0}, "on_each_pair's_order": {"agree": 3, "disagree": 0}, "mean_difference": -0.0333, "mean_absolute_difference_as_percent_of_the_mean_size": 7.5, "mean_absolute_difference_in_changes_between_members_as_percent_of_their_mean_size": 10.3}, "CCSD(T) against ωB97M-V": {"on_each_member's_sign": {"agree": 3, "disagree": 0}, "on_each_pair's_order": {"agree": 3, "disagree": 0}, "mean_difference": -0.03, "mean_absolute_difference_as_percent_of_the_mean_size": 2.7, "mean_absolute_difference_in_changes_between_members_as_percent_of_their_mean_size": 2.8}}}, {"quantity": "the threshold at 0 K of dissociative ionisation, in eV", "methods_and_checks": ["A threshold is the least energy that an electron has to bring for the parts at rest, with no barrier or resonance calculated, and a negative one means that the step gives out energy. Single points in PySCF, in a triple-zeta basis with diffuse functions (quadruple zeta for CCSD(T)), on ωB97X-D3(BJ) structures, with a shared spin–orbit shift and, unless the value is vertical, zero-point energy. A member may never have been made. Each ion has the lowest form that any start reached. Other isomers weren't searched for, and may lie lower. The check that follows covers only the members that are marked as within it. On 16 measured thresholds of dissociative ionisation (of halomethanes, three hydrides and three carbonyls), ωB97M-V is off by a mean of 0.25 eV (2.1%), which passes the limit of 3% that was set beforehand, as do its trends."], "members": [{"member": "e⁻ + PH2Br → PHBr⁺ + H + 2 e⁻ (X = H)", "ωB97M-V": 12.11, "PBE0-D3(BJ)": 12.16, "r²SCAN-D4": 12.2, "B2GP-PLYP-D3(BJ)": 12.07, "CCSD(T)": 12.15}, {"member": "e⁻ + PF2Br → PFBr⁺ + F + 2 e⁻ (X = F)", "ωB97M-V": 13.8, "PBE0-D3(BJ)": 13.78, "r²SCAN-D4": 13.86, "B2GP-PLYP-D3(BJ)": 13.75, "CCSD(T)": 13.82}], "agreement": {"margin": 0.05, "all methods": {"on_each_member's_sign": {"agree": 2, "disagree": 0}, "on_each_pair's_order": {"agree": 1, "disagree": 0}}, "PBE0-D3(BJ) against ωB97M-V": {"on_each_member's_sign": {"agree": 2, "disagree": 0}, "on_each_pair's_order": {"agree": 1, "disagree": 0}, "mean_difference": 0.015, "mean_absolute_difference_as_percent_of_the_mean_size": 0.3, "mean_absolute_difference_in_changes_between_members_as_percent_of_their_mean_size": 4.1}, "r²SCAN-D4 against ωB97M-V": {"on_each_member's_sign": {"agree": 2, "disagree": 0}, "on_each_pair's_order": {"agree": 1, "disagree": 0}, "mean_difference": 0.075, "mean_absolute_difference_as_percent_of_the_mean_size": 0.6, "mean_absolute_difference_in_changes_between_members_as_percent_of_their_mean_size": 1.8}, "B2GP-PLYP-D3(BJ) against ωB97M-V": {"on_each_member's_sign": {"agree": 2, "disagree": 0}, "on_each_pair's_order": {"agree": 1, "disagree": 0}, "mean_difference": -0.045, "mean_absolute_difference_as_percent_of_the_mean_size": 0.3, "mean_absolute_difference_in_changes_between_members_as_percent_of_their_mean_size": 0.6}, "CCSD(T) against ωB97M-V": {"on_each_member's_sign": {"agree": 2, "disagree": 0}, "on_each_pair's_order": {"agree": 1, "disagree": 0}, "mean_difference": 0.03, "mean_absolute_difference_as_percent_of_the_mean_size": 0.2, "mean_absolute_difference_in_changes_between_members_as_percent_of_their_mean_size": 1.2}}}, {"quantity": "the threshold at 0 K of dissociative attachment, with the electron on what remains, in eV", "methods_and_checks": ["A threshold is the least energy that an electron has to bring for the parts at rest, with no barrier or resonance calculated, and a negative one means that the step gives out energy. Single points in PySCF, in a triple-zeta basis with diffuse functions (quadruple zeta for CCSD(T)), on ωB97X-D3(BJ) structures, with a shared spin–orbit shift and, unless the value is vertical, zero-point energy. A member may never have been made. Each ion has the lowest form that any start reached. Other isomers weren't searched for, and may lie lower. Thresholds of attachment aren't checked against measurements."], "members": [{"member": "e⁻ + PH2Br → PHBr⁻ + H (X = H)", "ωB97M-V": 1.69, "PBE0-D3(BJ)": 1.66, "r²SCAN-D4": 1.69, "B2GP-PLYP-D3(BJ)": 1.68, "CCSD(T)": 1.67}, {"member": "e⁻ + PF2Br → PFBr⁻ + F (X = F)", "ωB97M-V": 3.94, "PBE0-D3(BJ)": 3.85, "r²SCAN-D4": 4.01, "B2GP-PLYP-D3(BJ)": 3.9, "CCSD(T)": 3.88}], "agreement": {"margin": 0.05, "all methods": {"on_each_member's_sign": {"agree": 2, "disagree": 0}, "on_each_pair's_order": {"agree": 1, "disagree": 0}}, "PBE0-D3(BJ) against ωB97M-V": {"on_each_member's_sign": {"agree": 2, "disagree": 0}, "on_each_pair's_order": {"agree": 1, "disagree": 0}, "mean_difference": -0.06, "mean_absolute_difference_as_percent_of_the_mean_size": 2.1, "mean_absolute_difference_in_changes_between_members_as_percent_of_their_mean_size": 2.7}, "r²SCAN-D4 against ωB97M-V": {"on_each_member's_sign": {"agree": 2, "disagree": 0}, "on_each_pair's_order": {"agree": 1, "disagree": 0}, "mean_difference": 0.035, "mean_absolute_difference_as_percent_of_the_mean_size": 1.2, "mean_absolute_difference_in_changes_between_members_as_percent_of_their_mean_size": 3.1}, "B2GP-PLYP-D3(BJ) against ωB97M-V": {"on_each_member's_sign": {"agree": 2, "disagree": 0}, "on_each_pair's_order": {"agree": 1, "disagree": 0}, "mean_difference": -0.025, "mean_absolute_difference_as_percent_of_the_mean_size": 0.9, "mean_absolute_difference_in_changes_between_members_as_percent_of_their_mean_size": 1.3}, "CCSD(T) against ωB97M-V": {"on_each_member's_sign": {"agree": 2, "disagree": 0}, "on_each_pair's_order": {"agree": 1, "disagree": 0}, "mean_difference": -0.04, "mean_absolute_difference_as_percent_of_the_mean_size": 1.4, "mean_absolute_difference_in_changes_between_members_as_percent_of_their_mean_size": 1.8}}}]}